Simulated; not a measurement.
{"title": "Selective deposition: binding and first reactions of aniline on a disordered RuO₂ layer on Ru(0001), with 3.8 OH per nm² (a model of ruthenium's native oxide)", "notation": "A star marks what is bound to the surface.", "series": [{"series": "Selective deposition: aniline on each surface", "what_changes": "the surface"}, {"series": "Selective deposition: each inhibitor on a disordered RuO₂ layer on Ru(0001), with 3.8 OH per nm² (a model of ruthenium's native oxide)", "what_changes": "the inhibitor"}], "method": {"slab": "The slab has 3 atomic layers of the metal, of which the lowest is held at the bulk's places, under 16 formula units of RuO₂ that a learned potential cooled from 1400 K. r²SCAN+rVV10 chose the places of three split water molecules, and then relaxed shaken forms and the potential's annealed ones, until 60 further shakes gained under 0.02 eV. For this record DFT relaxed all but the 25 held atoms of the slab's 132 (Ru₉₁H₆O₃₅), in a periodic cell of 13.49 by 13.49 Å at 120° (1.57 nm²) that is 30 Å high.", "dft": "Plane-wave PAW DFT, with a cutoff of 540 eV (around which the plane waves fade out), the single k-point (0.25, 0.25), Gaussian smearing of 0.2 eV and a dipole correction. Each gas is one molecule in a box, at the same cutoff. Structures were converged on r²SCAN+rVV10's own forces, to 0.03 eV/Å unless a doubt says otherwise, by our optimiser, in which a learned potential only chooses the next point. Each energy is then a single point with a search for lower electronic states, magnetic ones included. The values in optB88-vdW, rev-vdW-DF2 and RPBE are such single points on r²SCAN+rVV10's structures, and not those methods' own minima or saddles. RPBE has no dispersion term, so can put a state that dispersion binds, as it does a large adsorbed molecule, far too high.", "search_for_poses": "Poses of the whole molecule were proposed by the learned potential PET-MAD-S 1.6.0, the learned potential PET-OMat-S 1.0.0 and another learned potential, from 320 starts and by brief heating. DFT relaxed 6 of the lowest. The bound state is the lowest that stayed whole, of those and of the reactions' own starts, and a lower one may exist.", "search_for_reactions": "The sorts of reaction were chosen by rule, from the molecule's groups and the face's sites. Each was searched with the potential PET-MAD (PET-MAD-S 1.6, learned from r²SCAN without spin), with D3(BJ) added, from many docked starts at a few sites of each kind and from the lowest poses, by climbing from half-made bonds and by driving them. DFT followed the likeliest paths of the likeliest sorts, going by their tops and by how firmly their products are held. A product is its own path's, and a lower one may lie at another site. A saddle has a negative curvature in DFT, and was followed down on both sides. No barrier was searched for between the gas, the bound state and a path's own start. A lower path, or another reaction altogether, may exist.", "warnings": "The optimiser's points go through the program's interface for dynamics, which can warn of a trajectory's energy whenever the search jumps to an unrelated structure. A real change of electronic state at a given structure shows against its single point, and is then listed as a doubt.", "states": "All of these are r²SCAN+rVV10's, unless a key names another method. An atom's number is its place in the cell, and a bonded neighbour is any atom within about 1.3 times the sum of the covalent radii, which at a saddle can be a mere contact. Energies count from the surface before the step, with any arriving gas far away. An imaginary wavenumber is from DFT's curvature along a direction that the optimiser's model gave, so its size is a lower limit. Atoms' moments are Hirshfeld's. Where a molecule has no bound empty level, its LUMO is a state of its box. A d band's centre is taken from 10 eV below the Fermi level to 5 eV above. The dipole is the whole cell's, and is positive where its positive end is on top. Positions are those of the molecule and the atoms that hold it, with the vacuum along +z."}, "known_errors": ["This method's transition states missed our check against measurements: r²SCAN+rVV10 put 18 of 19, mostly of small molecules on silicon and metals, lower against the gas than experiments do, and was off by 0.38 eV on average (76% of their mean size, or 3.7 decades in a rate at 250 °C), and rev-vdW-DF2 by 0.30 eV (59%). A second check judged r²SCAN+rVV10's mean errors by pass marks that we fixed beforehand. Its measurements are mostly of small molecules, and its desorptions mostly of weakly bound ones, near 200 K. The 55 free-energy barriers to desorption from metals were 22% off, mostly too high, which passes, but is no better than guessing one value for all (rev-vdW-DF2 was 30% off, mostly too low, and misses). Without Au and Ag r²SCAN+rVV10's error is 32%, which would miss. The 31 on bare oxides and graphite were 18% off, which passes (rev-vdW-DF2 was 29% off, and misses). The 20 prefactors of desorption were 1.5 decades off, mostly too high, which only just passes, but is no better than guessing one value for all. The 16 free-energy barriers to a first reaction on metals were 26% off, mostly too low, which misses (rev-vdW-DF2 was 26% off, mostly too low, and misses). The 14 free-energy barriers to a layer's decomposition on metals were 51% off, mostly too high, which misses, and is no better than guessing one value for all (rev-vdW-DF2 was 50% off, and misses). The worst was four times too high, in a perfect layer that left its fragments no free site, and 3 more layers gave no value. The 10 chances that a precursor reacts at a collision were 4.2 decades off, too high in 8, which misses, and is no better than guessing one value for all (rev-vdW-DF2 was 4.0 decades off, too high in 8, and misses). About half of those references are our estimates from the dose that saturates a face, whereas the calculation is for its best site. The 12 chances that H₂ or CH₄ reacts at a collision with a metal were 1.6 decades off, too high in 12, which passes (rev-vdW-DF2 was 1.0 decades off, too high in 10, and passes). The 43 full layers' densities were 27% off, which misses. On metals the outcome was right for 42 of 43 molecules that react on heating, and 18 of 27 that leave whole, which misses. Another 5 of its slowest cases hadn't ended. No rate was checked for a precursor of Mo, Ru or Hf, on a native oxide, or for any precursor on a layer.", "In r²SCAN+rVV10, 39 bound states moved by 0.02 eV on average (1% of the binding), and by 0.2 eV at most. The tops of 34 fastest reactions moved by 0.11 eV (11% of the barrier): four were lower by 0.1 to 0.5 eV, and three were higher, the worst by 0.8 and 1.2 eV. Once a slower reaction's top fell by 0.5 eV, which made it the fastest. Both searches share their potentials and their rules for sites, so they can miss the same path.", "Outside the rates, energies are electronic ones, extrapolated to no smearing, with no zero-point, thermal or entropy terms and no spin–orbit coupling. They hold for this slab and coverage, and the slab's size wasn't varied for this case.", "The face is one ideal slab, without steps, defects or impurities other than any that its description names, and it carries one such molecule in each cell.", "These are calculated steps on ideal slabs, and no forecast of whether or where a film grows, even where the methods agree. A rule that we built on such steps called 22 of 50 published cases of selective deposition rightly (44%), where always saying “no selectivity” gets 25."], "binding": {"value": {"quantity": "adsorption energy, which is negative where it binds. With its sign turned it's the barrier to desorption, if none lies in the way of adsorption", "eV": {"r²SCAN+rVV10": -1.9, "optB88-vdW": -1.77, "rev-vdW-DF2": -1.52, "RPBE": -0.33}, "agreement": "The slab's 3 methods with dispersion agree on the sign, and span 0.38 eV, or 20% of r²SCAN+rVV10's value. RPBE, without dispersion, has the same sign as r²SCAN+rVV10."}, "relaxed_poses_above_the_lowest_in_r²SCAN+rVV10_eV": "0.00, 0.00, 0.09, 0.43, 0.56, 0.58. These are the relaxations' own energies, before any search for a lower magnetic state.", "held_by": "1 bond between its N and the face's Ru and 2 hydrogen bonds between its H and the face's O", "shortest_distances_Å": {"its N to the face's Ru": 2.12, "its H to the face's O": 1.83}, "its_most_stretched_bond": "N–C, by 3%", "states": {"the surface alone": {"bonded_neighbours_Å": {"Ru88": "O120 1.92, O98 1.94, O119 2.02, O92 2.08, O127 2.12, Ru55 2.67, Ru56 2.75, Ru51 2.80", "O130": "H131 0.97, Ru118 2.06, Ru94 2.13"}, "bader_charges_e": {"Ru88": 1.38, "O130": -1.06}, "moments_muB": {"cell": -3.83, "Ru88": -0.72, "O130": 0.0}, "work_function_eV": 5.54, "d_band_centres_from_the_fermi_level_eV": {"Ru88": -1.61}, "cell's_moment_by_method_muB": {"r²SCAN+rVV10": 3.8, "rev-vdW-DF2": 0.0, "optB88-vdW": 0.0, "RPBE": 0.4}, "dipole_e_Å": -0.24}, "the free molecule": {"bonded_neighbours_Å": {"N133": "H140 1.01, H141 1.01, C134 1.39", "H140": "N133 1.01"}, "bader_charges_e": {"N133": -1.15, "H140": 0.39}, "homo_lumo_gap_eV": {"r²SCAN+rVV10": 4.29}}, "the bound molecule": {"bonded_neighbours_Å": {"Ru88": "O120 1.91, O98 1.98, O127 2.05, O92 2.07, O119 2.11, N133 2.12", "O130": "H131 0.97, Ru118 2.08, Ru94 2.18", "N133": "H141 1.02, H140 1.03, C134 1.43, Ru88 2.12", "H140": "N133 1.03"}, "bader_charges_e": {"Ru88": 1.62, "O130": -1.11, "N133": -1.13, "H140": 0.48, "sum over the atoms from the gas": 0.29}, "moments_muB": {"cell": -2.32, "Ru88": -0.8, "O130": 0.0, "N133": 0.0, "H140": 0.0}, "work_function_eV": 4.9, "dipole_e_Å": 0.33}}, "vibrations": {"method": "r²SCAN+rVV10, harmonic, with imaginary wavenumbers written as negative", "moving_atoms": "C6H8NO2", "zero_point_energy_less_the_reactants_eV": 0.1, "wavenumbers_per_cm": [3763, 3421, 3190, 3189, 3179, 3171, 3164, 3153, 1638, 1634, 1629, 1523, 1501, 1383, 1367, 1270, 1222, 1197, 1182, 1164, 1100, 1047, 1021, 1012, 990, 933, 854, 830, 813, 779, 731, 715, 668, 638, 629, 568, 557, 444, 426, 419, 406, 374, 329, 242, 228, 210, 111, 104, 82, 39, 29]}, "positions_Å": "Ru88 2.80 -0.13 12.96; O92 3.77 -1.63 11.92; Ru94 -0.30 -0.39 12.41; O98 1.28 0.79 12.09; Ru118 -1.49 2.10 13.81; O119 1.18 -1.47 13.14; O120 3.89 1.16 12.05; O127 4.50 -0.55 14.04; O130 -0.63 0.31 14.45; H131 -1.29 -0.22 14.90; N133 2.08 1.04 14.58; C134 2.87 1.03 15.78; C135 3.70 2.10 16.09; C136 4.49 2.04 17.22; C137 4.46 0.92 18.05; C138 3.61 -0.14 17.74; C139 2.82 -0.10 16.61; H140 1.14 0.65 14.76; H141 1.92 1.99 14.25; H142 3.72 2.98 15.45; H143 5.15 2.87 17.45; H144 5.08 0.88 18.93; H145 3.58 -1.02 18.38; H146 2.18 -0.93 16.34"}, "notes_on_the_binding": ["In optB88-vdW the atoms' moments differ much from r²SCAN+rVV10's in the surface alone and the bound molecule.", "In rev-vdW-DF2 the atoms' moments differ much from r²SCAN+rVV10's in the surface alone and the bound molecule.", "In RPBE the atoms' moments differ much from r²SCAN+rVV10's in the surface alone and the bound molecule."], "reactions": [{"sort": "condensation of its N–H with the face's O–H group", "equation": "OH* + aniline → NHPh* + H₂O", "reacting_bonds": {"where_the_path's_search_began": "at a Ru atom bonded to four O and one Ru, beside an OH bonded to one Ru, with the molecule's hydrogen going straight to the OH", "bonds_to_form": ["H140–O124", "Ru79–N133"], "bonds_to_break": ["N133–H140"], "bonds_free_to_break_or_stay": ["Ru100–O124"]}, "outcome": "No saddle was found. The path rose to a shallow minimum 0.43 eV above its start. So as far as it was followed, the step needs only the rise to the products apart. The rest of the way to the gas wasn't calculated. Another proposed path has a saddle 0.39 eV lower in r²SCAN+rVV10, but was passed over, as its product was poorer or its other stages higher or not found.", "values": [{"quantity": "reaction energy with all the products on the surface, from the reactants apart", "eV": {"r²SCAN+rVV10": -1.03, "optB88-vdW": -0.83, "rev-vdW-DF2": -0.69, "RPBE": 0.84}, "agreement": "The slab's 3 methods with dispersion agree on the sign, and span 0.34 eV, or 33% of r²SCAN+rVV10's value. RPBE, without dispersion, has the opposite sign to r²SCAN+rVV10."}, {"quantity": "reaction energy with the by-product in the gas, from the reactants apart", "eV": {"r²SCAN+rVV10": -0.07, "optB88-vdW": 0.0, "rev-vdW-DF2": 0.13, "RPBE": 0.97}, "agreement": "The slab's 3 methods with dispersion disagree on the sign, and span 0.20 eV, about a value near zero. RPBE, without dispersion, has the opposite sign to r²SCAN+rVV10."}, {"quantity": "desorption energy of the by-product, which includes the surface's relaxation afterwards, with no barrier searched for", "eV": {"r²SCAN+rVV10": 0.97, "optB88-vdW": 0.84, "rev-vdW-DF2": 0.82, "RPBE": 0.13}, "agreement": "The slab's 3 methods with dispersion agree on the sign, and span 0.15 eV, or 15% of r²SCAN+rVV10's value. RPBE, without dispersion, has the same sign as r²SCAN+rVV10."}], "notes": ["In optB88-vdW the atoms' moments differ much from r²SCAN+rVV10's in the surface before the step, the path's start, the path's end and the surface after the step.", "In rev-vdW-DF2 the atoms' moments differ much from r²SCAN+rVV10's in the surface before the step, the path's start, the path's end and the surface after the step.", "In RPBE the atoms' moments differ much from r²SCAN+rVV10's in the surface before the step, the path's start, the path's end and the surface after the step."], "states": [{"state": "the path's start", "is": "a minimum", "energy_eV": -1.47, "lengths_Å": {"H140–O124": 1.76, "Ru79–N133": 2.25, "N133–H140": 1.04, "Ru100–O124": 1.95}, "bonded_neighbours_Å": {"Ru79": "O107 1.84, O105 1.92, O120 1.99, O86 2.04, N133 2.25, Ru57 2.63, Ru62 2.75", "Ru100": "O116 1.91, O124 1.95, O114 1.99, O87 2.01, O123 2.05, O86 2.08", "O124": "H125 0.97, Ru100 1.95", "N133": "H141 1.02, H140 1.04, C134 1.41, Ru79 2.25", "H140": "N133 1.04"}, "bader_charges_e": {"Ru79": 1.41, "Ru100": 1.77, "O124": -1.07, "N133": -1.16, "H140": 0.49, "sum over the atoms from the gas": 0.32}, "moments_muB": {"cell": -4.54, "Ru79": 0.27, "Ru100": -0.63, "O124": -0.09, "N133": 0.0, "H140": 0.0}, "work_function_eV": 5.09, "dipole_e_Å": 0.15}, {"state": "the path's end", "is": "a minimum", "energy_eV": -1.03, "lengths_Å": {"H140–O124": 0.98, "Ru79–N133": 2.06, "N133–H140": 2.06, "Ru100–O124": 2.12}, "bonded_neighbours_Å": {"Ru79": "O107 1.88, O105 1.93, O120 2.00, O86 2.04, N133 2.06, Ru57 2.67, Ru62 2.77", "Ru100": "O114 1.93, O116 1.94, O87 1.98, O123 2.05, O86 2.07, O124 2.12", "O124": "H140 0.98, H125 0.99, Ru100 2.12", "N133": "H141 1.02, C134 1.37, Ru79 2.06", "H140": "O124 0.98"}, "bader_charges_e": {"Ru79": 1.47, "Ru100": 1.67, "O124": -1.17, "N133": -1.1, "H140": 0.62}, "moments_muB": {"cell": -2.1, "Ru79": 0.65, "Ru100": -0.21, "O124": 0.0, "N133": 0.19, "H140": 0.0}, "work_function_eV": 4.94, "dipole_e_Å": 0.28, "other_bonds_since_the_reactants": "O87–Ru121 parted"}, {"state": "the surface after the step", "is": "a minimum", "lengths_Å": {"Ru79–N133": 2.0}, "bonded_neighbours_Å": {"Ru79": "O105 1.95, O107 1.96, O120 1.98, O86 2.06, N133 2.00, Ru57 2.78, Ru62 2.85", "Ru100": "O116 1.91, O114 1.97, O87 1.98, O86 2.04, O123 2.07, O107 2.13", "N133": "H141 1.02, C134 1.36, Ru79 2.00"}, "bader_charges_e": {"Ru79": 1.42, "Ru100": 1.68, "N133": -1.07}, "moments_muB": {"cell": -3.53, "Ru79": 0.29, "Ru100": -0.44, "N133": 0.3}, "work_function_eV": 4.89, "cell's_moment_by_method_muB": {"r²SCAN+rVV10": 3.5, "optB88-vdW": 0.2, "RPBE": 0.2}, "dipole_e_Å": 0.33, "other_bonds_since_the_reactants": "Ru100–O107 formed"}, {"state": "the leaving gas", "is": "a molecule of H₂O", "lengths_Å": {"H140–O124": 0.96}, "bonded_neighbours_Å": {"O124": "H125 0.96, H140 0.96", "H140": "O124 0.96"}, "bader_charges_e": {"O124": -1.13, "H140": 0.57}, "homo_lumo_gap_eV": {"r²SCAN+rVV10": 7.22}}], "positions_Å": {"the surface after the step": "Ru57 2.63 3.18 10.18; Ru62 5.44 3.07 10.10; Ru79 4.03 3.20 12.57; O86 4.04 5.24 12.31; O87 6.98 4.83 12.06; Ru100 5.75 5.79 13.28; O105 2.17 3.44 12.08; O107 5.60 3.69 13.65; O114 5.62 7.40 12.16; O116 7.01 6.62 14.45; O120 4.01 1.29 12.05; O123 4.28 6.73 14.39; N133 3.17 2.58 14.27; C134 3.51 1.96 15.42; C135 2.49 1.26 16.13; C136 2.79 0.56 17.27; C137 4.10 0.52 17.75; C138 5.11 1.20 17.07; C139 4.83 1.92 15.92; H141 2.17 2.47 14.08; H142 1.48 1.27 15.72; H143 2.00 0.02 17.79; H144 4.33 -0.05 18.64; H145 6.13 1.16 17.43; H146 5.62 2.44 15.40"}}], "other_sorts_that_were_searched": [{"sort": "scission of its N–H bond", "equation": "aniline → NHPh* + H*, by N–H scission", "outcome": "DFT followed it, but its top, its product or its rate was unsound, so its values are left out. As calculated it wasn't clearly faster than those that are given, though it might be."}, {"sort": "scission of one of its C–H bonds", "equation": "aniline → C₆H₆N* + H*, by C–H scission", "outcome": "The potential ranked it behind those above, so DFT didn't follow it."}], "rates": {"about": "Rates are by transition-state theory, from each named method's energies on r²SCAN+rVV10's structures, with a value for each temperature. The spread is the range of the methods' logarithms. rev-vdW-DF2 and optB88-vdW are close kin, so their agreement shows little. Gases are ideal, with their translation, rigid rotation, symmetry number and spin. Calculated vibrations are r²SCAN+rVV10's harmonic ones, of the whole molecule and of the surface's light atoms that it engages. A small imaginary one counts as real, and any under 50 cm⁻¹ is raised to that. Every site is taken to cover 0.2 nm², to match the calculated one, to ignore its neighbours and to trap each molecule that strikes it while it's empty. Desorption follows from that by detailed balance. “At once” marks a constant over kT/h, about 10¹³ s⁻¹, where this theory fails and no spread is given. A reaction's rate is how fast an unreacted site is converted for good, if that were its only reaction. A product can fall back until its by-product leaves, or until a further step uses it up, which is assumed to take a second. Only the time that a site spends unreacted is counted, so a rate can exceed that step's. The rate includes the wait for a molecule, so it can't exceed the collisions, and methods that all reach that limit may still differ on the barrier. Tunnelling, other conformers and a weakly bound molecule's free gliding are left out, so the spread isn't the whole error. These are single steps on an ideal face, and not rates of growth.", "celsius": [150, 250, 350, 450], "gas_pressure_Pa": 10, "log10_collisions_with_a_site_per_second": [4.4, 4.4, 4.3, 4.3], "the_whole_molecule": {"vibrations": "calculated", "entropy_of_adsorption_J_per_mol_K_at_250_C_and_1_bar": -195, "desorption": {"log10_prefactor_per_second_at_250_C": 18.4, "arrhenius_activation_energy_eV_at_250_C": {"r²SCAN+rVV10": 1.77, "rev-vdW-DF2": 1.39, "optB88-vdW": 1.64}, "log10_rate_constant_per_second": {"r²SCAN+rVV10": [-2.7, 1.4, 4.1, 6.0], "rev-vdW-DF2": [1.8, 5.0, 7.1, 8.6], "optB88-vdW": [-1.2, 2.5, 5.1, 6.9], "spread": [4.5, 3.6, 3.0, 2.6]}}, "log10_share_of_sites_taken_if_it_did_not_react": {"r²SCAN+rVV10": [0.0, 0.0, -0.2, -1.7], "rev-vdW-DF2": [0.0, -0.7, -2.8, -4.3], "optB88-vdW": [0.0, 0.0, -0.8, -2.6], "spread": [0.0, 0.7, 2.6, 2.6]}}, "reactions": [{"equation": "OH* + aniline → NHPh* + H₂O", "note": "Its energy rises all the way to its products, with no transition state.", "vibrations": "calculated", "desorption_of_its_by_product": {"log10_prefactor_per_second_at_250_C": 17.0, "arrhenius_activation_energy_eV_at_250_C": {"r²SCAN+rVV10": 0.85, "rev-vdW-DF2": 0.71, "optB88-vdW": 0.72}, "log10_rate_constant_per_second": {"r²SCAN+rVV10": [6.8, 8.8, 10.1, 11.0], "rev-vdW-DF2": [8.5, 10.2, 11.3, 12.0], "optB88-vdW": [8.4, 10.1, 11.2, 11.9], "spread": [1.7, 1.4, 1.2, 1.0]}}, "log10_chance_that_a_colliding_molecule_reacts_before_it_leaves": {"rev-vdW-DF2": [-2.9, -2.6, -2.4, -2.3], "optB88-vdW": [-1.3, -1.3, -1.3, -1.4]}, "log10_rate_per_site_per_second": {"rev-vdW-DF2": [-1.1, 1.7, 2.0, 2.1], "optB88-vdW": [-2.5, 1.2, 2.9, 3.0]}}]}, "notes_on_the_results": {"doubts": ["This is one patch of 1.6 nm², whose sites differ from each other and from other patches', and it has many forms of much the same energy. Its thickness and oxygen content were set, and not calculated. In r²SCAN+rVV10 some of its Ru have weak moments, which weren't checked against a measurement."]}, "run_times": ["placing of the adsorbate's starts, by geometry alone: 4 s on 4 vCPUs (Intel Xeon).", "relaxations with a learned potential, and not DFT, 2 runs (146 atoms): 2 to 37 s each on one shared H100.", "anneals by molecular dynamics, and relaxations with a learned potential, and not DFT, 3 runs (143 to 146 atoms): 21 to 40 s each on one shared H100.", "search for poses with the learned potential PET-MAD-S 1.6.0 and D3 (146 atoms): 1,503 s on 16 vCPUs (AMD EPYC).", "search for poses with the learned potential PET-OMat-S 1.0.0 and D3 (146 atoms): 1,221 s on 16 vCPUs (AMD EPYC).", "a run of the DFT code that needed more memory, 17 runs (132 to 146 atoms): 1,097 to 2,858 s each on 16 vCPUs (AMD EPYC).", "r²SCAN+rVV10 relaxation, with the learned potential PET-MAD choosing the steps, 8 runs (132 to 146 atoms): 624 to 1,584 s each on 32 vCPUs (AMD EPYC, Intel Xeon).", "r²SCAN+rVV10 single point, with a search for lower electronic states, 12 runs (132 to 146 atoms): 966 to 2,299 s each on 16 vCPUs (AMD EPYC, Intel Xeon).", "r²SCAN+rVV10 relaxation of a molecule in the DFT code, with the learned potential PET-MAD choosing the steps, 2 runs (3 to 14 atoms): 18 to 25 s each on 8 vCPUs (AMD EPYC).", "r²SCAN+rVV10 single point of a molecule in the DFT code, with a search for lower electronic states, 2 runs (3 to 14 atoms): 20 to 39 s each on 8 vCPUs (AMD EPYC).", "search for the step's paths with the learned potential PET-MAD and D3(BJ), 3 runs (146 atoms): 5,718 to 6,722 s each on 16 vCPUs (AMD EPYC).", "r²SCAN+rVV10 search for saddles and their ends in the DFT code, with the learned potential PET-MAD choosing the steps (146 atoms): 403 s on one H100.", "r²SCAN+rVV10 search for saddles and their ends in the DFT code, with the learned potential PET-MAD choosing the steps, 4 runs (146 atoms): 469 to 1,741 s each on one H200.", "r²SCAN+rVV10 relaxation, with the learned potential PET-MAD choosing the steps, 4 runs (132 to 146 atoms): 94 to 124 s each on one H200.", "rev-vdW-DF2 single point of a molecule in the DFT code, with a search for lower electronic states, 2 runs (3 to 14 atoms): 16 to 20 s each on 8 vCPUs (AMD EPYC).", "optB88-vdW single point of a molecule in the DFT code, with a search for lower electronic states, 2 runs (3 to 14 atoms): 16 to 19 s each on 8 vCPUs (AMD EPYC).", "RPBE single point of a molecule in the DFT code, with a search for lower electronic states, 2 runs (3 to 14 atoms): 10 to 17 s each on 8 vCPUs (AMD EPYC).", "rev-vdW-DF2 single point, with a search for lower electronic states, 3 runs (132 to 146 atoms): 751 to 866 s each on 16 vCPUs (AMD EPYC).", "optB88-vdW single point, with a search for lower electronic states, 3 runs (132 to 146 atoms): 849 to 1,045 s each on 16 vCPUs (AMD EPYC).", "RPBE single point, with a search for lower electronic states, 3 runs (132 to 146 atoms): 906 to 1,220 s each on 16 vCPUs (AMD EPYC).", "rev-vdW-DF2 single points on 3 structures in the DFT code, with a search for lower electronic states, 2 runs (146 atoms): 2,299 to 4,742 s each on 16 vCPUs (AMD EPYC, Intel Xeon).", "optB88-vdW single points on 3 structures in the DFT code, with a search for lower electronic states, 2 runs (146 atoms): 2,980 to 3,267 s each on 16 vCPUs (AMD EPYC).", "RPBE single points on 3 structures in the DFT code, with a search for lower electronic states, 2 runs (146 atoms): 2,888 to 2,963 s each on 16 vCPUs (AMD EPYC).", "r²SCAN+rVV10 force constants by finite differences in the DFT code, 9 runs (132 to 146 atoms): 1,778 to 4,873 s each on 32 vCPUs (AMD EPYC).", "r²SCAN+rVV10 force constants by finite differences in the DFT code, 2 runs (3 to 14 atoms): 62 to 373 s each on 8 vCPUs (AMD EPYC)."]}